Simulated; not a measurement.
{"formula": "Ba3Mn2NbO9", "space_group": "C2/m", "property": "phonon spectrum", "method": {"name": "harmonic phonons by finite displacements in r²SCAN+U", "program": "Our DFT code for the forces and phonopy 4.13 for the interpolation, with our own scripts for the force constants and sums", "known_error": "In our tests of r²SCAN, 11 of 136 crystals with a measured structure had an imaginary mode, and in 7 crystals whose lowest mode was at 20i to 73i cm⁻¹, VASP's lay within 9 cm⁻¹ of it."}, "notes": ["The force constants are from frozen waves at 6 distinct wavevectors, on a superlattice that is at least 11 Å across.", "The LO–TO splitting is from Born charges and ε∞ found by perturbation theory in our DFT code with PBEsol+U, on the crystal as relaxed in PBEsol+U, with a U of 3.9 eV on Mn, so the longitudinal modes and the highest frequency are less sure than the rest.", "The zone's boundary is listed only where a wave doubles the cell.", "The dispersion's lines are in the reciprocal axes of the conventional cell, and run from Γ up to the wave that doubles the primitive cell. A point with * is interpolated, which is least sure for the lowest branches, and can make a real mode imaginary. At ζ = 0 the longitudinal modes have their shift for that direction.", "A negative frequency is an imaginary one.", "Wavevectors q are in the reciprocal axes of the conventional cell.", "The remaining notes are on the crystal's structure and ground state.", "In our tests on oxides, the gap in r²SCAN with a U missed measured ones by 0.5 eV on average, and was about as often too wide as too narrow.", "r²SCAN+U can choose the wrong magnetic order, or give one to a crystal that really has none."], "caution": "Some of these results are doubtful; see the notes after them.", "values": {"has_imaginary_modes": true, "most_imaginary_frequency_cm-1": -306, "most_imaginary_at": "Γ", "highest_frequency_cm-1": 762, "optical_frequencies_at_gamma_cm-1": [-306, 111, 117, 118, 119, 126, 126, 165, 166, 167, 190, 198, 211, 213, 222, 225, 243, 254, 257, 288, 289, 304, 306, 311, 322, 329, 335, 348, 378, 385, 407, 408, 410, 429, 445, 477, 480, 490, 494, 513, 584, 761], "frequencies_at_zone_boundary_cm-1": {"q = (1/2, 1/2, 1/2)": [-296, 97, 103, 106, 107, 110, 114, 114, 128, 159, 172, 180, 194, 206, 216, 226, 231, 240, 244, 268, 273, 290, 297, 298, 310, 312, 321, 331, 340, 343, 369, 385, 388, 390, 432, 442, 452, 455, 459, 480, 485, 514, 559, 663, 742], "q = (1, 0, 0)": [-279, 91, 97, 97, 103, 110, 112, 117, 123, 127, 180, 180, 183, 203, 209, 211, 230, 236, 263, 276, 281, 286, 286, 305, 308, 321, 323, 328, 352, 359, 365, 379, 395, 402, 411, 416, 441, 459, 460, 494, 502, 504, 534, 676, 744], "q = (0, 0, 1/2)": [-235, 76, 76, 80, 85, 114, 121, 130, 135, 138, 164, 175, 178, 185, 189, 193, 193, 198, 215, 260, 261, 272, 283, 315, 316, 319, 324, 342, 345, 355, 358, 364, 406, 406, 413, 416, 447, 452, 473, 487, 501, 511, 556, 682, 757], "q = (1/2, 1/2, 0)": [-222, 94, 97, 99, 103, 108, 110, 112, 121, 130, 186, 190, 192, 207, 213, 225, 228, 232, 252, 257, 272, 275, 290, 312, 317, 326, 334, 340, 348, 359, 374, 375, 382, 400, 406, 453, 455, 455, 459, 464, 476, 511, 583, 672, 740], "q = (1, 0, 1/2)": [-192, 102, 104, 106, 107, 110, 113, 116, 131, 154, 157, 160, 186, 204, 209, 215, 218, 249, 257, 260, 267, 278, 278, 305, 309, 316, 318, 325, 354, 359, 363, 371, 397, 400, 411, 414, 433, 463, 464, 465, 499, 514, 536, 682, 745]}, "dispersion_cm-1": {"(ζ, 0, 0)": {"ζ = 0": [-226, 0, 0, 0, 111, 117, 119, 119, 126, 126, 165, 167, 170, 197, 201, 211, 213, 222, 225, 244, 257, 288, 288, 289, 306, 310, 322, 329, 332, 348, 378, 378, 407, 408, 410, 418, 430, 445, 480, 483, 494, 513, 550, 643, 761], "ζ = 1/2*": [-238, 55, 57, 95, 103, 111, 116, 117, 123, 126, 168, 169, 176, 189, 207, 214, 226, 237, 252, 264, 269, 277, 280, 293, 309, 313, 323, 324, 339, 340, 387, 387, 395, 400, 412, 422, 436, 449, 469, 479, 500, 505, 551, 661, 753], "ζ = 1": [-279, 91, 97, 97, 103, 110, 112, 117, 123, 127, 180, 180, 183, 203, 209, 211, 230, 236, 263, 276, 281, 286, 286, 305, 308, 321, 323, 328, 352, 359, 365, 379, 395, 402, 411, 416, 441, 459, 460, 494, 502, 504, 534, 676, 744]}, "(0, ζ, 0)": {"ζ = 0": [-306, 0, 0, 0, 111, 117, 118, 120, 126, 126, 166, 167, 167, 190, 198, 211, 213, 225, 229, 243, 254, 288, 289, 304, 305, 311, 314, 329, 335, 348, 372, 385, 402, 407, 410, 429, 437, 445, 477, 490, 494, 513, 584, 646, 761], "ζ = 1/2*": [-236, 88, 92, 100, 103, 111, 112, 114, 122, 133, 173, 193, 196, 209, 211, 226, 233, 237, 246, 263, 269, 281, 299, 300, 313, 325, 331, 340, 352, 365, 365, 373, 388, 394, 421, 439, 453, 455, 457, 465, 496, 499, 588, 666, 746], "ζ = 1": [-279, 91, 97, 97, 103, 110, 112, 117, 123, 127, 180, 180, 183, 203, 209, 211, 230, 236, 263, 276, 281, 286, 286, 305, 308, 321, 323, 328, 352, 359, 365, 379, 395, 402, 411, 416, 441, 459, 460, 494, 502, 504, 534, 676, 744]}, "(0, 0, ζ)": {"ζ = 0": [-268, 0, 0, 0, 112, 117, 118, 119, 126, 126, 165, 166, 170, 191, 197, 211, 213, 222, 225, 254, 257, 288, 289, 303, 306, 311, 317, 322, 329, 348, 378, 384, 407, 408, 410, 425, 431, 445, 480, 485, 494, 513, 551, 657, 761], "ζ = 1/4*": [-252, 44, 44, 80, 101, 106, 117, 123, 132, 132, 168, 171, 173, 179, 190, 201, 203, 211, 246, 248, 264, 266, 289, 309, 310, 311, 321, 325, 346, 353, 369, 375, 406, 411, 411, 417, 435, 455, 476, 486, 498, 512, 554, 669, 759], "ζ = 1/2": [-235, 76, 76, 80, 85, 114, 121, 130, 135, 138, 164, 175, 178, 185, 189, 193, 193, 198, 215, 260, 261, 272, 283, 315, 316, 319, 324, 342, 345, 355, 358, 364, 406, 406, 413, 416, 447, 452, 473, 487, 501, 511, 556, 682, 757]}}, "density_of_states": {"bin_width_cm-1": 40, "percent_of_modes": [0, 1, 13, 6, 8, 9, 8, 10, 9, 7, 6, 9, 4, 2, 1, 0, 2, 0, 2, 0], "percent_imaginary": 2.2}, "mean_frequency_cm-1": null, "zero_point_energy_meV_per_atom": null, "vibrational_entropy_J_per_K_mol_atoms": null, "isochoric_heat_capacity_J_per_K_mol_atoms": null}, "structure": {"cell": {"a": 9.976, "b": 5.574, "c": 6.956, "beta": 92.64}, "sites": [["Ba", "2a", 0, 0, 0], ["Ba", "4i", 0.3325, 0, 0.6735], ["Mn", "4i", 0.3348, 0, 0.1582], ["Nb", "2c", 0, 0, 0.5], ["O", "2b", 0, 0.5, 0], ["O", "4e", 0.25, 0.25, 0], ["O", "4i", 0.1588, 0, 0.3417], ["O", "8j", 0.0852, 0.2549, 0.6701]], "relaxed_in": "r²SCAN+U (U = 1.7 eV on Mn)", "starting_structure": "a calculated one from the Alexandria database"}, "ground_state": {"method": "r²SCAN+U", "program": "our DFT code", "energy_above_hull_meV_per_atom": 34, "magnetic_order": "antiferromagnetic"}, "notes_on_the_results": {"notes": ["There are imaginary modes at 6 of the 6 wavevectors that were calculated. The lowest calculated mode is 306i cm⁻¹ at Γ. It has 98% of its kinetic energy on O. O moves furthest. So the crystal, as calculated, would distort at 0 K.", "The optical frequencies at Γ are without the shift of the longitudinal modes, which takes none above the highest.", "The sums over the modes don't count as values, since they need every mode to be real. With every imaginary mode, which is 2.2% of all, taken as a real one of the same size, the sums over the zone give a mean frequency of 304 cm⁻¹, a zero-point energy of 56.6 meV per atom, and at 298 K an entropy of 21.5 and a heat capacity of 20.5 J/(K·mol of atoms). The lowest gap in the spectrum runs from 590 to 640 cm⁻¹.", "The forces are those of its calculated antiferromagnetic order at 0 K.", "The remaining notes are on the crystal's structure and ground state.", "The crystal's relaxation began in space group P-3m1 with 15 atoms in the primitive cell, and didn't keep that symmetry.", "Against the structure on which the magnetic orders were first compared, the lowest one's relaxation strains the crystal by up to 3.3% and shifts atoms by up to 0.09 Å."]}, "run_times": {"this_property": ["Our DFT code, r²SCAN+U single point, 130 runs (spin-polarised): from 30 s (30 atoms, 144 k-points) to 2.2 min (60 atoms, 72 k-points) on 16 vCPUs, summing to 2.9 h.", "Our DFT code, PBEsol+U single point, 2 runs (30 atoms, 24 k-points, spin-polarised): 22 to 23 s each on 4 vCPUs (AMD EPYC).", "Our DFT code, PBEsol+U single point, 2 runs (30 atoms, spin-polarised): 21 s (120 k-points) and 23 s (128 k-points) on 16 vCPUs (AMD EPYC).", "Our DFT code, PBEsol+U search for the lowest filling of the orbitals (30 atoms, 8 k-points, spin-polarised, light settings): 15 s on 4 vCPUs (AMD EPYC).", "Our DFT code, PBEsol+U relaxation (30 atoms, 48 k-points, spin-polarised, 7 steps): 28 s on 16 vCPUs (AMD EPYC).", "Our DFT code, PBEsol+U single point with band energies, 3 runs (30 atoms, 120 k-points, spin-polarised): from 24 s (bands at 27 k-points) to 46 s (bands at 119 k-points) on 16 vCPUs (AMD EPYC), summing to 1.7 min.", "Our DFT code, PBEsol+U DFPT permittivity and Born charges with their ground state (30 atoms, 72 k-points, 240-point k-mesh for the density and further k-points of its own for the field's response, spin-polarised): 5.5 min on 32 vCPUs (Intel Xeon).", "phonopy, phonon spectrum and thermal properties from given force constants (15 atoms): 21 s on 4 vCPUs (Intel Xeon).", "phonopy, phonon density of states from given force constants (15 atoms): 10 s on 4 vCPUs (Intel Xeon).", "phonopy, phonon dispersion from given force constants (15 atoms): 2 s on 4 vCPUs (Intel Xeon).", "Together these used 50 vCPU-hours."]}}